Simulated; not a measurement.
{"formula": "Ba2Bi2O5", "space_group": "P4/mmm", "property": "Bader charges", "method": {"name": "r²SCAN, with Bader's analysis of the density", "program": "our DFT code", "known_error": "In our tests on over 100 crystals, our DFT code's and VASP's mean charges of an element differed by 0.01 e in the median, and by about 0.3 e at most, in perchlorates, where our DFT code's match a calculation with all the electrons."}, "notes": ["Sites are numbered by element in the order of the structure's list, and are given only where an element's atoms differ by 0.05 e or more.", "A Bader charge is not an oxidation state: in a salt it's usually smaller, and in an alloy it also counts how the atoms share the space.", "Our own script averages the atoms' charges, and gives any maximum of the density on a bond between two like atoms of a non-metal or metalloid to those atoms.", "Electrons between the atoms, as in an electride, count as an atom's unless the density has a maximum there.", "The values leave out spin–orbit coupling."], "caution": "The crystal's structure or ground state is in some doubt; see the notes after the results.", "structure": {"cell": {"a": 4.553, "c": 7.835}, "sites": [["Ba", "1a", 0, 0, 0], ["Ba", "1b", 0, 0, 0.5], ["Bi", "2h", 0.5, 0.5, 0.2677], ["O", "1c", 0.5, 0.5, 0], ["O", "4i", 0, 0.5, 0.263]], "relaxed_in": "r²SCAN", "starting_structure": "a calculated one from the Open Quantum Materials Database"}, "values": {"mean_charges_e": {"Ba": 1.58, "Bi": 1.79, "O": -1.35}, "charges_of_unlike_sites_e": {"Ba1": 1.61, "Ba2": 1.54, "O1": -1.29, "O2": -1.36}, "mean_basin_volumes_Å3": {"Ba": 24.5, "Bi": 18.5, "O": 15.3}}, "ground_state": {"method": "r²SCAN", "program": "our DFT code", "energy_above_hull_meV_per_atom": 94, "magnetic_order": "none"}, "notes_on_the_results": {"notes": ["The remaining notes are on the crystal's structure and ground state.", "The crystal lies 94 meV per atom above another structure of this formula, one from our own calculations in space group P2_1/m.", "Another structure of this formula, one from the Materials Project in space group P2_1/c, lies 92 meV per atom below the crystal.", "The ground state's bands, in r²SCAN, touch or overlap only slightly, and that functional can close a real gap."]}, "run_times": {"this_property": ["Our DFT code, r²SCAN single point with Bader charges (9 atoms, 512 k-points): 16 s on 4 vCPUs (AMD EPYC)."]}}